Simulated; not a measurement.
{"formula": "MgCdSe2", "space_group": "Pmc2_1", "property": "spontaneous polarisation and its reversal", "method": {"name": "r²SCAN+rVV10, by the Berry phase along a path from a relaxed non-polar structure, at 0 K", "program": "The DFT code, with our own scripts for that structure, the path, the branch and the barrier", "known_error": "In our tests on 22 ferroelectric phases, the polarisation at 0 K was typically 28% from the one measured at finite temperature and usually too high, by half or more in all five with barriers under 5 meV per atom. At worst it was 6.6 times the measured one in SrBi₂Ta₂O₉ and 3.5 times in Sn₂P₂S₆, or 1.9 and 2.3 times other published values, which we took up only after seeing those misses. No measurement tests the barrier or the field."}, "notes": ["The polarisation is the change from the reference, a non-polar structure halfway to the reversed crystal, on the one branch that the Berry phase follows over 7 points of a path from there to the crystal, which are interpolated and not relaxed. It is the charge that this route carries, and one that moves other atoms, or turns whole molecules, can give another size or the opposite sign.", "The reference was relaxed with its symmetry held, and is given with its own axes, origin and order of sites.", "The shifts of the crystal's sites run from the reference to the crystal, and are measured from the mean of the Se atoms.", "The reference is the top of the path. Another route could be easier.", "The ideal field comes from the path's steepest slope of the energy against the polarisation, with the whole crystal turning over at once. Real crystals switch at far lower fields, by moving the walls between domains, if they don't break down first.", "The search went on to far references, which take a large shear, or a shift of over 1.2 Å for some atom or 0.56 Å as a root mean square.", "Of four far references that were found, DFT was given only the one that a learned potential, PET-OMat, chose after relaxing each itself. No value here is the potential's.", "References were sought only in the crystal's primitive cell. An antipolar order that needs a larger cell wasn't tried, and could lie far lower, even below the crystal.", "Beside a near reference, a far one is taken for the top of the polar well only where a firm path with a low barrier leads to it.", "The remaining notes are on the crystal's structure and ground state.", "The gap in r²SCAN+rVV10 is typically 20 to 30% too narrow, by our tests."], "values": {"spontaneous_polarisation_μC_per_cm2": 50.1, "switching_barrier_upper_bound_meV_per_atom": 75.1, "polar_well_depth_upper_bound_meV_per_atom": 75.1, "ideal_switching_field_upper_bound_MV_per_cm": 24.6, "its_components_along_the_axes_μC_per_cm2": {"c": -50.1}, "quanta_between_branches_μC_per_cm2": {"c": 51.0}, "shifts_along_the_polarisation_Å": {"Mg": 0.85, "Cd": 0.86, "Se1": -0.05, "Se2": 0.05}, "reference_band_gap_eV": 1.42, "reference_energy_above_the_crystal_meV_per_atom": 75.1, "reference_structure": {"space_group": "Pmma", "cell": {"a": 5.785, "b": 4.546, "c": 7.847}, "sites": [["Mg", "2e", 0.25, 0, 0.1678], ["Cd", "2f", 0.25, 0.5, 0.6651], ["Se", "2e", 0.25, 0, 0.8389], ["Se", "2f", 0.25, 0.5, 0.3266]]}}, "structure": {"cell": {"a": 4.265, "b": 7.364, "c": 6.928}, "sites": [["Mg", "2a", 0, 0.1665, 0], ["Cd", "2b", 0.5, 0.3317, 0.4983], ["Se", "2a", 0, 0.1594, 0.6297], ["Se", "2b", 0.5, 0.3269, 0.1157]], "relaxed_in": "r²SCAN+rVV10", "starting_structure": "a calculated one from the Alexandria database"}, "ground_state": {"method": "r²SCAN+rVV10", "program": "dft", "energy_above_hull_meV_per_atom": 12, "magnetic_order": "none"}, "notes_on_the_results": {"notes": ["The path has a gap at every point that was calculated.", "A far one, in space group P4/mmm, lies 38.0 meV per atom above the crystal. It gives no polarisation, since it has no gap, or one under 0.15 eV, in r²SCAN+rVV10 (whose gaps are usually too narrow)."]}, "run_times": {"this_property": ["r²SCAN+rVV10 relaxation, 3 runs (8 atoms, 54 k-points): from 10 s (2 steps) to 21 s (10 steps) on 4 vCPUs (AMD EPYC), summing to 51 s.", "r²SCAN+rVV10 relaxation (8 atoms, 250 k-points, 4 steps): 10 s on 16 vCPUs (AMD EPYC).", "r²SCAN+rVV10 single point, 3 runs: from 12 s (8 atoms, 500 k-points) to 18 s (4 atoms, 2,304 k-points) on 4 vCPUs (AMD EPYC), summing to 43 s.", "r²SCAN+rVV10 single point with band energies, 5 runs: from 9 s (8 atoms, 54 k-points, bands at 21 k-points) to 19 s (8 atoms, 54 k-points, bands at 81 k-points) on 4 vCPUs (AMD EPYC), summing to 60 s.", "r²SCAN+rVV10 single point with band energies (4 atoms, 490 k-points, bands at 713 k-points): 9 s on 16 vCPUs (AMD EPYC).", "r²SCAN+rVV10 single point with Berry-phase polarisation, 7 runs (8 atoms, 240 k-points): 53 to 87 s each on 4 vCPUs (AMD EPYC), summing to 9.0 min.", "The learned potential PET-OMat, screening of polarisation-switching paths (8 atoms, 4 paths): 11 s on 4 vCPUs (Intel Xeon).", "Together these used 52 vCPU-minutes."]}}